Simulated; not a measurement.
{"step": "Ta(CH3)(NH)Cl* → Ta(NH)Cl* + CH3*", "face": "ε-TaN(10-11)", "about": "Part of a network of reactions for the thermal atomic layer deposition of TaN on itself. The slab was cut from the crystal at rev-vdW-DF2's lattice (a = 5.210, c = 2.913 Å), and is 9.2 Å thick, with its lowest 58% of atoms held and N outermost. In rev-vdW-DF2 it had the lowest surface energy of 12 endings with the film's own formula, of 4 low-index faces that aren't polar, each in its smallest cell. In rev-vdW-DF2's tests of this slab with Cl, CO and an adatom, a finer k-mesh than the energies' moved an energy of adsorption by up to 0.02 eV (0.7%), a wider cell (where the site was the same) by 0.006 eV (0.3%), and more held layers by 0.03 eV (1.1%), where the percentages are of those energies' mean size. Vibrations are taken on a rigid slab, so by the reduced mass the stretch of a bond to one of its N, other than H's, can be a quarter or more too low. The film is taken to be this form of the crystal, though it may grow in another, or be amorphous.", "method": "Plane-wave PAW DFT in our DFT code. rev-vdW-DF2 made the structures and vibrations, from starts that learned potentials proposed, and r²SCAN+rVV10, optB88-vdW and RPBE are single points on those structures. optB88-vdW is close kin to rev-vdW-DF2, so their agreement shows little, and RPBE has no dispersion, so it binds large fragments too weakly. A star marks what is adsorbed. Each fragment is alone in its cell on a clean face, where a film that grows is crowded and rough. Energies are electronic, with no zero-point energy unless they say so. The slab is Ta48N48, with its lowest 56 atoms held, in a cell of 1.12 nm² by 25 Å, with a dipole correction. Its k-mesh is 2×2 shifted for structures and 3×3 shifted for energies, which are extrapolated from a Gaussian smearing of 0.2 eV. Each energy had a search for lower electronic states. rev-vdW-DF2's also tested for a magnet, and the other methods have spin only where it found one. Wavenumbers are with the slab held still, so by the reduced mass the stretch of a bond to one of its atoms is too low, by up to about half where that atom is much the lighter. Reactants and products are each at their lowest found, and apart, from runs that aren't among those timed here. Atoms count as bonded within 1.22 times the sum of their covalent radii plus 0.1 Å, and hollows of different stacking aren't told apart.", "search": "The learned potential PET-MAD began 18 scans and 40 guesses with the bonds half made, and refined the lowest, which it also tried at 24 other places. Another learned potential climbed from 32 copies of the lowest tops. DFT tried 3 of the lowest paths, and a lower one may exist. Moves between sites and conformers are taken to be faster than the step. One calculator jumped between all these structures, which is the likely cause of any warning on its trajectory's energy.", "known_errors": ["Against 15 barriers of small molecules on Ru, Rh, Ir and NiAl, derived from measurements (three are those of functionals that match molecular beams, one of them RPBE), the mean absolute error was 0.41 eV (46% of the mean size) in rev-vdW-DF2, 0.50 (55%) in r²SCAN+rVV10, 0.35 (39%) in optB88-vdW and 0.16 (18%) in RPBE. On average rev-vdW-DF2 put the 7 from the gas 0.56 eV (77%) too low, the 5 splittings on the surface 0.29 eV (31%) too low and the 3 recombinations 0.28 eV (22%) too high. In rev-vdW-DF2, 29 differences between them of over 0.2 eV (0.87 on average) were 58% off, and 86% had the right sign. So rev-vdW-DF2 missed our pass mark (0.2 eV and 25%, with differences under 50% off and 85% right in sign). RPBE met it. Trends between faces are barely tested. No measured case had a halogen, a precursor or a large ligand, or was on Mo or a silicide.", "In all 26 whole reactions that were checked against tabulated enthalpies (of metal halides, carbonyls and RuO₄), all four methods put the way from the gaseous precursor to the film too far uphill, by a mean 1.6 to 1.9 eV a molecule (47% to 57% of the mean size). Their spread doesn't show this error, and how it's shared among the steps is unknown.", "A random 162 steps were searched again on PET-MAD alone, about three times as hard and from another seed. In rev-vdW-DF2 its top was over 0.1 eV lower (about 14% of a typical barrier) in 24, and that much higher in 11. Only 10 of the lower ones were converged saddles that lead to the products, and those were at most 0.5 eV lower.", "As a test of the program alone, VASP made r²SCAN+rVV10 single points on the same structures for 1099 steps of smaller fragments without spin. Its barriers differed from our DFT code's by a mean 0.004 eV (0.6% of their mean size), and by at most 0.03."], "outcome": "The top is a saddle that was converged on DFT's forces, with a negative curvature along its mode. DFT relaxations from its two sides gave the structures before and after it. Those could stop at 0.05 eV/Å, so either may be a shelf and no true minimum.", "top_above_the_reactants_eV": {"rev-vdW-DF2": 0.89, "r²SCAN+rVV10": 0.93, "optB88-vdW": 0.84, "RPBE": 0.71, "range": "0.22 eV, 26% of their mean size (0.09 eV without RPBE)"}, "reaction_energy_eV": {"rev-vdW-DF2": 0.26, "r²SCAN+rVV10": 0.26, "optB88-vdW": 0.2, "RPBE": 0.05, "range": "0.21 eV, 109% of their mean size (0.06 eV without RPBE)", "signs": "agree"}, "rates": {"about": "By transition-state theory, at kT/h over the highest in free energy of the top and the two sides, with no tunnelling, diffusion or count of equivalent paths. Where two fragments meet, a constant is per site, and is to be multiplied by both coverages. The adsorbate's atoms vibrate harmonically on a rigid slab, with imaginary modes and those under 50 cm⁻¹ raised to that, which understates the entropy of what is loosely bound.", "°C": [200, 300, 400], "forward": {"rev-vdW-DF2_zero_point_change_to_the_top_eV": -0.01, "rev-vdW-DF2_prefactor_over_the_top_at_300_°C_per_s": "1.7e+13", "log10_rate_constant_per_s": {"rev-vdW-DF2": [3.8, 5.5, 6.7], "r²SCAN+rVV10": [3.4, 5.1, 6.4], "optB88-vdW": [4.3, 5.9, 7.0], "RPBE": [5.7, 7.0, 8.0], "range": [2.3, 1.9, 1.6], "range_without_RPBE": [0.9, 0.8, 0.6]}}, "backward": {"rev-vdW-DF2_zero_point_change_to_the_top_eV": -0.01, "rev-vdW-DF2_prefactor_over_the_top_at_300_°C_per_s": "3.6e+12", "log10_rate_constant_per_s": {"rev-vdW-DF2": [6.0, 7.1, 8.0], "r²SCAN+rVV10": [5.5, 6.8, 7.6], "optB88-vdW": [5.8, 7.0, 7.8], "RPBE": [5.6, 6.8, 7.7], "range": [0.5, 0.3, 0.4], "range_without_RPBE": [0.5, 0.3, 0.4]}}}, "in_rev-vdW-DF2": {"apart": {"Ta(CH3)(NH)Cl*": "Ta to 1 N and 4 Ta; C to 1 Ta; H to 1 Ta; N to 2 Ta", "Ta(NH)Cl*": "Ta to 1 N and 4 Ta; N to 2 Ta", "CH3*": "C to 1 Ta"}, "along_the_path": {"before": {"eV_against_the_top_on_the_structures_mesh": -0.88, "parting_Ta1–C2_Å": 2.21, "bonded": "Ta to 1 N and 4 Ta; C to 1 Ta; H to 1 Ta; N to 2 Ta"}, "top": {"eV_against_the_top_on_the_structures_mesh": 0.0, "parting_Ta1–C2_Å": 3.05, "bonded": "Ta to 1 N and 4 Ta; C to 1 Ta; N to 2 Ta"}, "after": {"eV_against_the_top_on_the_structures_mesh": -0.68, "parting_Ta1–C2_Å": 3.85, "bonded": "Ta to 1 N and 4 Ta; C to 2 Ta; N to 2 Ta"}}, "at_the_top": {"bonds_to_the_slab_Å": {"Ta1–N(s)": [2.08], "Ta1–Ta(s)": [2.77, 2.81, 3.23, 3.28], "C2–Ta(s)": [2.28], "N7–Ta(s)": [2.14, 2.33]}, "own_bonds_Å": {"C2–H3": 1.11, "C2–H4": 1.1, "C2–H5": 1.11, "Ta1–Cl6": 2.34, "Ta1–N7": 2.01, "N7–H8": 1.03}, "bader_charge_e": -0.74, "bader_charges_e": {"Ta1": 1.47, "C2": -0.5, "H3": 0.01, "H4": -0.01, "H5": -0.04, "Cl6": -0.61, "N7": -1.46, "H8": 0.39}, "work_function_eV": {"clean": 4.28, "with_it": 4.58}, "d_band_centre_of_the_bonded_atoms_when_clean_eV": 0.9, "largest_move_of_a_slab_atom_Å": 0.24, "wavenumbers_cm-1": "170i 34 55 96 110 124 157 164 273 346 405 480 515 560 578 707 786 1173 1361 1397 2858 2920 2964 3324", "structure_Å": "Ta1 0.00 0.00 1.27; C2 -0.87 -2.89 1.75; H3 -1.96 -3.04 1.86; H4 -0.38 -3.85 1.98; H5 -0.57 -2.23 2.60; Cl6 0.99 0.15 3.39; N7 -1.35 1.45 0.92; H8 -2.02 1.78 1.63; Ta(s) 0.92 0.29 -1.32; Ta(s) -2.51 0.28 -0.74; Ta(s) -0.52 -2.20 -0.40; Ta(s) -0.39 2.75 -0.47; N(s) 1.26 -1.21 0.15"}}, "run_times": ["a search for a fragment's poses with the learned potential PET-MAD (104 atoms): 778 s on 16 vCPUs (Intel Xeon).", "a search for a step's saddles with the learned potential PET-MAD (104 atoms): 938 s on 16 vCPUs (Intel Xeon).", "rev-vdW-DF2 search for a saddle and its ends in our DFT code, with the learned potential PET-MAD choosing the steps, 2 runs (104 atoms): 1,153 to 1,340 s each on 16 vCPUs (AMD EPYC).", "rev-vdW-DF2 relaxation of a slab in our DFT code (96 atoms): 72 s on 16 vCPUs (AMD EPYC).", "rev-vdW-DF2 single point on a slab in our DFT code, with a search for lower electronic states, 3 runs (96 to 104 atoms): 51 to 1,110 s each on 16 vCPUs (Intel Xeon).", "r²SCAN+rVV10 single point on a slab in our DFT code, with a search for lower electronic states, 2 runs (96 to 104 atoms): 338 to 514 s each on 16 vCPUs (AMD EPYC, Intel Xeon).", "optB88-vdW single point on a slab in our DFT code, with a search for lower electronic states, 2 runs (96 to 104 atoms): 78 to 146 s each on 16 vCPUs (AMD EPYC).", "RPBE single point on a slab in our DFT code, with a search for lower electronic states, 2 runs (96 to 104 atoms): 139 to 153 s each on 16 vCPUs (Intel Xeon).", "searches for saddles and their ends with a learned potential, and not DFT (104 atoms): 35 s on one shared H100.", "rev-vdW-DF2 force constants of an adsorbate by finite differences in our DFT code, 2 runs (104 atoms): 745 to 859 s each on 16 vCPUs (AMD EPYC)."]}